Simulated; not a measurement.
{"formula": "ZrSiS", "space_group": "P4/nmm", "property": "relaxed structure and ground state", "method": {"name": "r²SCAN", "program": "dft", "in_general": "The crystal is relaxed with density functional theory in a plane-wave PAW code, using r²SCAN, a meta-GGA functional, with spin. DFT starts from a learned potential's guess (PET-MAD or PET-OMat) where that lies near the starting structure, and from the starting structure too where the guess goes far. A few collinear magnetic orders are tried wherever a moment survives, and the relaxation keeps the starting symmetry unless such an order lowers it. All this is at 0 K, for perfectly ordered crystals, without zero-point energy, spin–orbit coupling, a Hubbard U or long-range dispersion forces."}, "values": {"volume_Å3_per_atom": 17.1, "density_g_per_cm3": 4.9, "formation_energy_eV_per_atom": -1.357, "cohesive_energy_eV_per_atom": 5.79, "band_gap_eV": 0.0, "magnetic_order": "none"}, "structure": {"origin_choice": 2, "cell": {"a": 3.549, "c": 8.145}, "sites": [["Zr", "2c", 0.25, 0.25, 0.2684], ["Si", "2a", 0.75, 0.25, 0], ["S", "2c", 0.25, 0.25, 0.6228]], "relaxed_in": "r²SCAN", "starting_structure": "a measured one from the Crystallography Open Database", "before_relaxation": {"space_group": "P4/nmm", "origin_choice": 2, "cell": {"a": 3.55, "c": 8.07}, "sites": [["Zr", "2c", 0.25, 0.25, 0.271], ["Si", "2a", 0.75, 0.25, 0], ["S", "2c", 0.25, 0.25, 0.622]]}}, "measured": ["Measured at an unlisted temperature: a = 3.550 Å and c = 8.070 Å (Onken et al., Zeitschrift für anorganische und allgemeine Chemie 333, 267, 1964; COD 1538429). The relaxed volume is 0.9% larger. In the measured cell, the relaxed fractional coordinates put every atom within 0.03 Å of its measured place."], "notes_on_the_results": {"notes": ["Relaxed ZrSiS: space group P4/nmm, 6 atoms in the primitive cell, 17.10 Å³ per atom, 4.90 g/cm³", "Neighbours: Zr has 5 S (4 at 2.66 and 1 at 2.89 Å), 4 Si at 2.82 Å and 4 Zr at 3.55 Å. Si has 4 Si at 2.51 Å and 4 Zr at 2.82 Å. S has 5 Zr (4 at 2.66 and 1 at 2.89 Å) [SZr₅ square pyramid].", "Formation energy: −1.357 eV per atom, from ω-Zr (space group P6/mmm, lower in r²SCAN than its usual form), Si (space group Fd-3m) and orthorhombic S₈ (space group Fddd).", "Magnetism: no moments. No lower state came from starting with parallel spins.", "Band gap (r²SCAN): none, as the valence and conduction bands overlap, by at least 0.37 eV. The density of states at the Fermi level, averaged over about 0.1 eV, is 0.12 per eV per atom."]}, "run_times": {"this_calculation": ["r²SCAN single point, 5 runs (6 atoms): from 2 s (294 k-points, light settings) to 18 s (800 k-points) on 4 vCPUs (Intel Xeon), summing to 43 s.", "r²SCAN relaxation (6 atoms, 384 k-points, 6 steps): 32 s on 4 vCPUs (Intel Xeon).", "r²SCAN single point with band energies, 3 runs (6 atoms, 432 k-points): from 4 s (bands at 10 k-points) to 12 s (bands at 205 k-points) on 4 vCPUs (Intel Xeon), summing to 21 s.", "r²SCAN single point with band energies (6 atoms, 432 k-points, bands at 620 k-points): 6 s on 16 vCPUs (Intel Xeon).", "Together these used 8.0 vCPU-minutes."]}}